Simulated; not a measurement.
{"formula": "NbMnRuSn", "space_group": "F-43m", "property": "relaxed structure and formation energy", "method": {"name": "r²SCAN", "program": "dft", "known_error": "On magnetic metals in our tests, it missed measured formation enthalpies by 0.08 eV per atom and volumes by 2% on average. Its competing phases and elements may have used any of our builds. Put on one zero, their energies agreed within 0.13 meV per atom in nine of ten, but about one magnetic run in fifty ended in another state."}, "notes": ["A learned potential took the relaxation's first steps, and DFT finished it. No distortion of lower symmetry was looked for, except any that an order of spins or orbitals brings, so the crystal may be unstable against one.", "The values with spin–orbit coupling rest on a further run, with no atom moved and the spins started along c. All the others leave it out.", "The hull is built from a list of measured and predicted phases of these elements, in the same method. Most of those were relaxed by a learned potential and then loosely by DFT, which in a few left the potential's cell as it was.", "In our tests the cohesive energies of 22 transition metals missed by 0.4 eV per atom on average, and a compound carries its elements' errors in proportion.", "The states at the Fermi level are averaged over about 0.1 eV.", "Our list of phases has no other structure of this formula, so none was compared.", "r²SCAN puts grey tin, the reference for Sn, about 0.1 eV per atom too far below white tin, the metal (against the real difference in Mehl et al., arXiv:2010.07168). So a metal's formation energy can be about 0.1 eV too high for each Sn atom, as our fit to measured intermetallics also finds, with a wide scatter. That changes its energy above the hull only where elemental Sn is a competing phase.", "r²SCAN can give a metal moments that are too large, or that the real one lacks, and can choose the wrong order."], "caution": "Some of these results are doubtful; see the notes after them.", "values": {"formation_energy_eV_per_atom": -0.183, "energy_above_hull_meV_per_atom": 83, "cohesive_energy_eV_per_atom": 4.99, "band_gap_eV": 0.0, "states_at_fermi_level_per_eV_per_atom": 0.53, "unenhanced_sommerfeld_coefficient_mJ_per_K2_per_mol_of_atoms": 1.25, "density_g_per_cm3": 9.43, "volume_Å3_per_atom": 16.18, "magnetic_order": "antiferromagnetic", "kind_of_order_is_decided_in_this_method": true, "net_moment_μB_per_formula_unit": 0.0, "formation_energy_with_spin_orbit_eV_per_atom": -0.182, "band_gap_with_spin_orbit_eV": 0.0, "states_at_fermi_level_with_spin_orbit_per_eV_per_atom": 0.53, "dimensions_of_bonding": 3, "is_polar": false, "nearest_neighbours_Å": {"Mn–Sn": 2.76, "Nb–Mn": 2.76, "Nb–Ru": 2.76}, "neighbours": {"Nb": "4 Mn at 2.76 Å, 4 Ru at 2.76 Å and 6 Sn at 3.19 Å", "Mn": "4 Nb at 2.76 Å, 4 Sn at 2.76 Å and 6 Ru at 3.19 Å", "Ru": "4 Nb at 2.76 Å, 4 Sn at 2.76 Å and 6 Mn at 3.19 Å", "Sn": "4 Mn at 2.76 Å, 4 Ru at 2.76 Å and 6 Nb at 3.19 Å"}, "lowest_mixture_of_other_formulas": [{"formula": "Nb2Ru3Sn2", "space_group": "R3m", "share_of_atoms": 0.538, "formation_energy_eV_per_atom": -0.383, "structure_is_from": "OQMD"}, {"formula": "Mn2NbSn", "space_group": "Cmcm", "share_of_atoms": 0.385, "formation_energy_eV_per_atom": -0.125, "structure_is_from": "our own calculations"}, {"formula": "Mn3Ru", "space_group": "P4/mmm", "share_of_atoms": 0.077, "formation_energy_eV_per_atom": -0.151, "structure_is_from": "our own calculations"}], "energy_above_that_mixture_meV_per_atom": 83}, "structure": {"cell": {"a": 6.374}, "sites": [["Nb", "4a", 0, 0, 0], ["Mn", "4c", 0.25, 0.25, 0.25], ["Ru", "4d", 0.75, 0.75, 0.75], ["Sn", "4b", 0.5, 0.5, 0.5]], "relaxed_in": "r²SCAN", "before_relaxation": {"source": "a calculated one from the Open Quantum Materials Database", "space_group": "F-43m", "cell": {"a": 6.285}, "sites": [["Nb", "4a", 0, 0, 0], ["Mn", "4c", 0.25, 0.25, 0.25], ["Ru", "4d", 0.75, 0.75, 0.75], ["Sn", "4b", 0.5, 0.5, 0.5]]}}, "notes_on_the_results": {"notes": ["The formation energy is relative to bcc Nb, antiferromagnetic δ-Mn (lower in r²SCAN than its usual form), hcp Ru and grey Sn.", "In its magnetic order, a distortion strains the crystal by up to 0.4%, which is averaged out in the structure that is given."]}, "run_times": {"relaxation_and_ground_state": ["The learned potential PET-OMat, first guess at the structure, which DFT may not use (4 atoms): 7 s on 4 vCPUs (AMD EPYC).", "r²SCAN single point (4 atoms, 5×5×5 k-mesh, spin-polarised): 8 s on 4 vCPUs (AMD EPYC).", "r²SCAN relaxation (4 atoms, 9×9×9 k-mesh, spin-polarised, 6 steps): 16 s on 4 vCPUs (AMD EPYC).", "r²SCAN relaxation, 2 runs (spin-polarised): 11 s (4 atoms, 15×15×15 k-mesh, 4 steps) and 19 s (8 atoms, 256 k-points, 6 steps) on 16 vCPUs (AMD EPYC).", "r²SCAN single point, 7 runs (spin-polarised): from 5 s (4 atoms, 8×8×8 k-mesh, light settings) to 35 s (8 atoms, 640 k-points) on 4 vCPUs (AMD EPYC), summing to 1.9 min.", "r²SCAN single point with band energies (8 atoms, 640 k-points, bands at 186 k-points, spin-polarised): 20 s on 16 vCPUs (AMD EPYC).", "r²SCAN single point with density of states (8 atoms, 245 k-points, 1,960-point k-mesh for the density of states, spin-polarised): 17 s on 16 vCPUs (AMD EPYC).", "r²SCAN+SOC single point with density of states (8 atoms, 245 k-points, 1,960-point k-mesh for the density of states): 30 s on 16 vCPUs (AMD EPYC).", "Together these used 35 vCPU-minutes."]}}